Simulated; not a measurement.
{"formula": "LiBO2", "space_group": "I-42d", "property": "point defect", "of": {"defect": "Cl on O's site"}, "method": {"name": "HSE06 supercell at one k-point, with the atoms held where r²SCAN left them after a search in PBEsol, and corrected for its size", "program": "VASP 6.6.1, with our DFT code for the band gap and the permittivities, and pydefect 0.10.1 for the correction"}, "notes": ["Charges from +1 to −1 were calculated, in a supercell of 128 atoms whose images lie 10.6 Å apart. There, at one mean-value k-point, away from Γ, VASP relaxed ten defect structures with PBEsol, and then, with r²SCAN, the best at each charge that the defect held. A relaxation stops, often at its first step in the second functional, once it is predicted to gain under 4 meV more in the first or 8 meV in the second, and that gain is counted. One that runs out of steps may have up to 50 meV left. The size correction (after Kumagai and Oba) uses a static permittivity of 6.5 to 9.9 by axis.", "Only the nearest neighbours are listed, so longer bonds may be left out.", "The remaining notes are on the crystal's structure and ground state.", "The measured crystal that matches it was made under high pressure, and may be only metastable at normal pressure.", "The gap in r²SCAN is typically 20 to 30% too narrow, by our tests."], "caution": "Some of these results are doubtful; see the notes after them.", "structure": {"cell": {"a": 4.177, "c": 6.535}, "sites": [["Li", "4a", 0, 0, 0], ["B", "4b", 0, 0, 0.5], ["O", "8d", 0.3412, 0.25, 0.125]], "relaxed_in": "r²SCAN", "starting_structure": "a measured one from the Crystallography Open Database"}, "values": {"host_band_gap_eV": 9.21, "stable_charges": [1, -1], "transition_levels": [{"charges": "+1/-1", "above_valence_band_eV": 6.85, "below_conduction_band_eV": 2.36}]}, "ground_state": {"method": "r²SCAN", "program": "our DFT code", "energy_above_hull_meV_per_atom": 0, "magnetic_order": "none"}, "notes_on_the_results": {"notes": ["VASP then ran HSE06 on three of the defect's structures and on the perfect cell, with the atoms held. Those are the states that were stable in r²SCAN or might become so, and the hybrid hasn't tested any other charge. The valence-band top is the perfect cell's highest level, moved by r²SCAN's step from its k-point to the true top, and the gap of 9.2 eV is HSE06's by our DFT code.", "As the Fermi level rises through the gap, the defect's charge goes from +1 to −1. (+1/−1) lies 6.85 eV above the valence-band top and 2.36 eV below the conduction-band bottom. It takes more than one electron at once (negative U), and there the charge 0 lies 0.35 eV higher.", "Counting from the valence-band top, the study from r²SCAN's energies, in the same gap, has (+1/−1) at 6.86 eV.", "At a charge of +1, it has 2 B at 1.97 Å and 2 Li at 2.20 Å, where O had 2 B at 1.48 Å and 2 Li at 1.95 Å, and lies 0.3 Å off the site. At a charge of −1, it has 1 B at 1.85 Å and 2 Li at 2.13 to 2.21 Å, where O had 2 B at 1.48 Å and 2 Li at 1.95 Å (of which 1 B is now 2.58 Å away), and lies 0.4 Å off the site, and 2 B atoms have moved 0.7 to 0.8 Å off their sites.", "HSE06 often makes so wide a gap too narrow, by a few tenths of an eV or, in the widest, by over 2 eV, so levels may lie further from one edge or both than is given, and one just inside the true gap may be missed."], "on_the_method": {"known_error": "Twenty donors' levels were 0.13 eV from measured ones on average, but the eight deeper than 0.1 eV were 0.3 off and the worst 1.2."}}, "run_times": {"this_property": ["Our DFT code, r²SCAN single point (8 atoms, 144 k-points): 5 s on 4 vCPUs (AMD EPYC).", "Our DFT code, HSE06 single point with band energies (8 atoms, 5×5×5 k-mesh, bands at 3 k-points): 12 s on 16 vCPUs (AMD EPYC).", "Our DFT code, r²SCAN single point with band energies (8 atoms, 7×7×7 k-mesh, bands at 4 k-points): 5 s on 4 vCPUs (AMD EPYC).", "Our DFT code, r²SCAN DFPT Γ-point phonons, permittivity and Born charges with their ground state (8 atoms, 144 k-points, further k-points of its own for the field's response): 16 s on 4 vCPUs (AMD EPYC).", "pydefect, finite-size charge corrections, 11 runs: 2 to 3 s each on 4 vCPUs (AMD EPYC), summing to 31 s.", "Its runs, timed or not, include those on the perfect crystal, and the semilocal search for the defect's structures."]}}